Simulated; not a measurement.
{"formula": "Ba3Hg10In", "space_group": "Immm", "property": "orbital make-up of the electronic states", "method": {"name": "r²SCAN, with Löwdin's projections of the states", "program": "our DFT code", "known_error": "In our tests on 61 crystals, our DFT code and VASP agreed within 0.05 eV on a centre and 1 point on a share nine times in ten, but another choice of orbitals often changes a share by 10 to 60% of itself, and typically moves a centre by 0.1 eV, or by 0.3 for an early metal's d and 0.7 for a metal's p."}, "notes": ["Our DFT code projects the states on free atoms' orbitals, made orthogonal by Löwdin's method, and our own script averages over energy, so counts and shares are approximate.", "A shell's centre is the mean energy of the middle 80% of its filled states, over all its element's atoms, and its marks are the means around their 10% and 90% points. Its count includes its share of the bonds, so a formally empty shell has one too.", "Energies are from the Fermi level, and states are counted down to −17 eV. A shell may have gaps between its marks, so its centre is a mean and needn't be a level. Weight in a distant band can pull a mark far out, and the centre too.", "Densities of states are of both spins, and are converged to about 5%, except beside narrow peaks and in dips. Those at the Fermi level are averaged over about 0.1 eV, so beside a steep edge they take in its tail.", "The empty d shell of Ba is projected on for the shares, and not for the counts.", "The d shell of Ba is wide enough to take in part of the neighbours' states, so its weight at the Fermi level can be too high.", "These states are calculated without spin–orbit coupling, which would split Ba 5p, Hg 5d and In 5p."], "caution": "Some of these results are doubtful; see the notes after them.", "values": {"filled_shells": {"Ba 5p": {"electrons_per_atom": 6.0, "centre_eV": -14.33, "lower_mark_eV": -14.8, "upper_mark_eV": -14.1}, "Hg 5d": {"electrons_per_atom": 10.0, "centre_eV": -7.54, "lower_mark_eV": -8.2, "upper_mark_eV": -6.8}, "In 5s": {"electrons_per_atom": 1.8, "centre_eV": -5.06, "lower_mark_eV": -8.3, "upper_mark_eV": -1.6}, "In 5p": {"electrons_per_atom": 3.0, "centre_eV": -2.52, "lower_mark_eV": -7.0, "upper_mark_eV": -0.3}}, "states_at_the_fermi_level_per_eV_per_atom": 0.45, "mean_states_per_eV_per_atom_in_ranges_from_the_fermi_level": {"−1.5 to 0 eV": 0.39, "−0.3 to 0 eV": 0.51, "0 to 0.3 eV": 0.46, "0 to 1.5 eV": 0.48}, "shares_at_the_fermi_level_percent": {"Ba 5d": 39, "In 5p": 9, "Hg 5d": 2, "In 5s": 1, "the rest": 49}, "states_at_the_fermi_level_per_eV_per_atom_of_its_element": {"Ba 5d": 0.82, "Hg 5d": 0.01, "In 5s": 0.078, "In 5p": 0.58}}, "structure": {"cell": {"a": 5.245, "b": 10.089, "c": 15.21}, "sites": [["Ba", "2a", 0, 0, 0], ["Ba", "4i", 0, 0, 0.2983], ["Hg", "4h", 0, 0.1822, 0.5], ["Hg", "8l", 0, 0.2865, 0.1422], ["Hg", "8l", 0, 0.3568, 0.3404], ["In", "2d", 0.5, 0, 0.5]], "relaxed_in": "r²SCAN", "starting_structure": "a calculated one from the Materials Project"}, "ground_state": {"method": "r²SCAN", "program": "our DFT code", "energy_above_hull_meV_per_atom": 1, "magnetic_order": "none"}, "notes_on_the_results": {"notes": ["Within 1.5 eV of the Fermi level the density of states, per eV and atom and averaged over about 0.1 eV, is highest (0.63) at −0.35 eV. Within 1.5 eV of the Fermi level it is lowest (0.20) at the lower end of that range.", "The rest of the states lies in shells that aren't named, such as most elements' outer s, or in no orbital, as between the atoms. At the Fermi level it is so large that the named shells are a poor description. Most metals' empty p shells aren't projected on, so their neighbours' counts and shares take in part of that weight."]}, "run_times": {"this_property": ["Our DFT code, r²SCAN single point with density of states, 2 runs (14 atoms, 8×8×8 k-mesh, 14×14×14 k-mesh for the density of states): 2.9 to 3.0 min each on 16 vCPUs (AMD EPYC).", "Of these, the runs added for the analysis of the shells (methods run: r²SCAN) used 47 vCPU-minutes.", "Of these, the runs added for the analysis of the Fermi level (methods run: r²SCAN) used 47 vCPU-minutes.", "A calculation may also rest on runs that weren't added for it."]}}